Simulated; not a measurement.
{"material": "amorphous Si₀.₆Nb₀.₄O₁.₆N₀.₄ on GaN", "family": "amorphous insulators on GaN and silicon carbide", "design": {"channel": "GaN", "host": "Si", "guest": "Nb", "share": 0.4, "nitrogen": 0.2}, "what": "one cell of amorphous Si₀.₆Nb₀.₄O₁.₆N₀.₄", "formula": "Nb15N15O59Si22", "method": "Quenched from the melt with the learned potential PET-MAD, which also gave the vibrations, and relaxed with its cell in r²SCAN (our DFT code). The gap with vibrations is from one snapshot, so its difference from the gap at rest is noisy. A gap is at Γ. It passes over one filled level for every 20 anions, and up to as many empty ones that are spread over fewer than ten atoms. The optical permittivity is from r²SCAN in VASP.", "check_against_measurements": {"summary": "Barriers for holes were compared with 18 photoemission values from three groups, mostly of simple oxides on GaN. A change of insulator within one group's values was 0.63 eV off, against 1.03 eV for predicting no change, but among the metal oxides alone it was hardly better than predicting no change. Barriers for electrons failed the same check (1.6 eV off, no better than no change), and oxynitrides, the interface's own dipole and the other properties are unchecked.", "properties": {"barrier for holes": {"bar": "missed, with an error in a change of 0.63 eV, where 0.5 was allowed and predicting no change gives 1.03", "least_change_taken_as_resolved": "0.65 eV"}}, "failed": {"barrier for electrons": "an error in a change of 1.63 eV, against a bar of 0.50 and 1.60 for predicting no change"}}, "known_limit": "Against 12 measured cases on GaN and SiC, ten of this method's conduction edges were within about 0.8 eV, as often high as low. MgO's was about 3 eV too low, and that of an oxide of Al and Ti 1.5 eV too high. So a change in the barrier for electrons between insulators was no better than predicting none.", "caveats": ["By our own rule, a cell is partly crystallised if its cations' strongest Bragg peak is over half a perfect crystal's. Glassy ones have 0.15 to 0.4 of it, and some lie between.", "The hybrid's gaps of these glasses can miss those of real films by about 2 eV either way. Silica's is 9.9 eV against a measured 8.9 (Afanas'ev and Stesmans, 2000), and MgO's barriers on GaN are 2.3 eV for holes and 0.1 for electrons, against a measured 1.2 and 2.8 (Supardan and colleagues, 2019)."], "quench_ps": 13.8, "partly_crystallised": false, "density_g_cm3": 3.084, "optical_permittivity_zz": 3.287, "gap_ev": {"r2scan": 3.044, "hse06": 4.183, "dielectric_dependent_pbe0": 5.403, "dielectric_dependent_pbe0_with_vibrations": 5.214}, "cations": {"Nb": {"anions_around": 4.933, "median_bond_angstrom": 1.924}, "Si": {"anions_around": 4.0, "median_bond_angstrom": 1.643}}, "largest_force_left_ev_angstrom": 0.023, "structure_from_learned_potential": {"lattice_angstrom": [[11.895, 0.0, 0.0], [0.0, 11.895, 0.0], [0.0, 0.0, 11.895]], "sites_fractional": [["O", 0.4414, 0.1166, 0.265], ["O", 0.3632, 0.1462, 0.7557], ["O", 0.727, 0.202, 0.3787], ["O", 0.8647, 0.5672, 0.3894], ["Si", 0.0584, 0.7989, 0.4666], ["Si", 0.8973, 0.9004, 0.2989], ["Nb", 0.1953, 0.1799, 0.5155], ["Si", 0.7808, 0.1327, 0.269], ["O", 0.9096, 0.4746, 0.139], ["O", 0.6008, 0.2814, 0.7748], ["N", 0.9242, 0.3221, 0.7509], ["Si", 0.9103, 0.4315, 0.66], ["O", 0.8173, 0.1837, 0.6005], ["O", 0.8548, 0.7851, 0.9288], ["O", 0.7424, 0.6621, 0.5999], ["Si", 0.6399, 0.169, 0.8407], ["Nb", 0.3968, 0.0194, 0.382], ["O", 0.2165, 0.886, 0.0928], ["O", 0.9177, 0.3593, 0.3299], ["Nb", 0.0555, 0.279, 0.8586], ["O", 0.9456, 0.7373, 0.5181], ["Nb", 0.8008, 0.6927, 0.4583], ["O", 0.5125, 0.281, 0.3781], ["Si", 0.7231, 0.5871, 0.7139], ["O", 0.0979, 0.6933, 0.7142], ["O", 0.983, 0.1235, 0.7617], ["Si", 0.2244, 0.2314, 0.2257], ["O", 0.3886, 0.522, 0.8361], ["O", 0.7942, 0.5822, 0.9884], ["N", 0.6942, 0.4253, 0.3729], ["O", 0.2662, 0.5392, 0.647], ["O", 0.1062, 0.8877, 0.5576], ["N", 0.4949, 0.512, 0.2621], ["Nb", 0.96, 0.3295, 0.1701], ["O", 0.4427, 0.3751, 0.6557], ["O", 0.7694, 0.1472, 0.8066], ["N", 0.6341, 0.1905, 0.9836], ["O", 0.2649, 0.9543, 0.8903], ["O", 0.0364, 0.0027, 0.001], ["Si", 0.6141, 0.318, 0.0463], ["Si", 0.5788, 0.3641, 0.6692], ["Si", 0.8358, 0.4338, 0.408], ["O", 0.6269, 0.3034, 0.5576], ["O", 0.3916, 0.9411, 0.7089], ["O", 0.7768, 0.0161, 0.9998], ["O", 0.7093, 0.5629, 0.1955], ["O", 0.2273, 0.2998, 0.5988], ["N", 0.1476, 0.6868, 0.4553], ["Si", 0.7814, 0.5059, 0.0965], ["N", 0.0381, 0.1472, 0.5077], ["Si", 0.4071, 0.4419, 0.9495], ["Si", 0.4631, 0.2538, 0.2536], ["O", 0.6825, 0.0831, 0.1903], ["O", 0.2263, 0.1818, 0.3556], ["N", 0.6364, 0.6576, 0.3917], ["O", 0.733, 0.381, 0.0666], ["O", 0.0283, 0.4804, 0.6138], ["Si", 0.6298, 0.5406, 0.3051], ["Nb", 0.5172, 0.7532, 0.4551], ["O", 0.1114, 0.3087, 0.2099], ["Si", 0.2568, 0.6415, 0.3763], ["Si", 0.7429, 0.7018, 0.9429], ["Nb", 0.8941, 0.0945, 0.4938], ["O", 0.5405, 0.7643, 0.5957], ["N", 0.2689, 0.6697, 0.2333], ["O", 0.0204, 0.8659, 0.353], ["Si", 0.3183, 0.1951, 0.8793], ["O", 0.8437, 0.5266, 0.73], ["N", 0.8624, 0.0372, 0.3369], ["N", 0.3403, 0.3172, 0.2185], ["Si", 0.6626, 0.0673, 0.0556], ["Nb", 0.0431, 0.9783, 0.679], ["O", 0.3813, 0.1073, 0.9654], ["O", 0.5621, 0.2844, 0.1675], ["Nb", 0.3149, 0.418, 0.7371], ["O", 0.8037, 0.8225, 0.3653], ["O", 0.565, 0.0567, 0.8196], ["O", 0.2935, 0.9175, 0.321], ["Si", 0.6385, 0.3038, 0.4226], ["Nb", 0.1268, 0.6043, 0.6068], ["O", 0.5091, 0.9166, 0.4079], ["Nb", 0.3521, 0.4914, 0.2211], ["Nb", 0.3076, 0.8172, 0.193], ["Nb", 0.8967, 0.913, 0.0129], ["O", 0.6302, 0.4883, 0.6904], ["O", 0.2677, 0.5054, 0.3665], ["N", 0.3504, 0.3289, 0.8843], ["O", 0.861, 0.2059, 0.1837], ["Nb", 0.1875, 0.035, 0.0033], ["O", 0.4563, 0.8139, 0.1419], ["N", 0.3488, 0.0817, 0.5229], ["Si", 0.8678, 0.1939, 0.7275], ["N", 0.1771, 0.1702, 0.8988], ["N", 0.8982, 0.8803, 0.1593], ["O", 0.372, 0.694, 0.4343], ["O", 0.9987, 0.3048, 0.0042], ["Nb", 0.4288, 0.9759, 0.8641], ["O", 0.6953, 0.6681, 0.8172], ["O", 0.8458, 0.4036, 0.5409], ["O", 0.5614, 0.9767, 0.042], ["O", 0.1501, 0.3862, 0.8055], ["Si", 0.329, 0.0511, 0.6614], ["O", 0.4638, 0.837, 0.9227], ["O", 0.2148, 0.1257, 0.1397], ["Si", 0.5468, 0.8363, 0.0369], ["O", 0.5361, 0.41, 0.9829], ["O", 0.1912, 0.0656, 0.6596], ["O", 0.3459, 0.4985, 0.0564], ["O", 0.0259, 0.8964, 0.7948], ["O", 0.901, 0.9721, 0.5908], ["N", 0.6556, 0.7587, 0.0321]]}, "structure_after_r2scan": {"lattice_angstrom": [[11.848, -0.109, 0.345], [-0.109, 12.233, -0.07], [0.345, -0.07, 11.772]], "sites_fractional": [["O", 0.4577, 0.1061, 0.2672], ["O", 0.3652, 0.1572, 0.739], ["O", 0.7381, 0.2001, 0.3838], ["O", 0.8624, 0.5705, 0.3857], ["Si", 0.0435, 0.798, 0.4741], ["Si", 0.8964, 0.8978, 0.2977], ["Nb", 0.1849, 0.1587, 0.5034], ["Si", 0.795, 0.1303, 0.2721], ["O", 0.9168, 0.4722, 0.1278], ["O", 0.5943, 0.2784, 0.7857], ["N", 0.9334, 0.3362, 0.746], ["Si", 0.9225, 0.4425, 0.6565], ["O", 0.829, 0.1953, 0.5981], ["O", 0.8516, 0.7796, 0.935], ["O", 0.7217, 0.6591, 0.5996], ["Si", 0.6417, 0.1696, 0.8438], ["Nb", 0.4108, 0.0064, 0.3824], ["O", 0.2147, 0.9153, 0.0881], ["O", 0.9282, 0.3722, 0.3236], ["Nb", 0.0663, 0.2831, 0.8487], ["O", 0.9263, 0.739, 0.5214], ["Nb", 0.7894, 0.6902, 0.4544], ["O", 0.5221, 0.2662, 0.3916], ["Si", 0.7256, 0.5857, 0.7147], ["O", 0.0939, 0.6968, 0.7179], ["O", 0.9886, 0.1426, 0.7592], ["Si", 0.2227, 0.2298, 0.2219], ["O", 0.4107, 0.5247, 0.8655], ["O", 0.7894, 0.5807, 0.9905], ["N", 0.7004, 0.4188, 0.3823], ["O", 0.2819, 0.5526, 0.664], ["O", 0.0846, 0.8827, 0.5712], ["N", 0.4943, 0.4881, 0.289], ["Nb", 0.9721, 0.3345, 0.1659], ["O", 0.448, 0.3829, 0.6653], ["O", 0.7738, 0.1628, 0.8053], ["N", 0.6368, 0.1814, 0.9898], ["O", 0.2626, 0.9617, 0.876], ["O", 0.0337, 0.0198, 0.0032], ["Si", 0.6259, 0.3072, 0.0529], ["Si", 0.5829, 0.3606, 0.6803], ["Si", 0.8419, 0.4393, 0.408], ["O", 0.6328, 0.2978, 0.5677], ["O", 0.3974, 0.9541, 0.6927], ["O", 0.7808, 0.0092, 0.9932], ["O", 0.7073, 0.5399, 0.1955], ["O", 0.1957, 0.2857, 0.5668], ["N", 0.1422, 0.6962, 0.4631], ["Si", 0.7873, 0.496, 0.091], ["N", 0.029, 0.1052, 0.5153], ["Si", 0.4215, 0.4305, 0.9663], ["Si", 0.4753, 0.2396, 0.2675], ["O", 0.6983, 0.0893, 0.1909], ["O", 0.1949, 0.1701, 0.3424], ["N", 0.6329, 0.6464, 0.3877], ["O", 0.747, 0.3707, 0.0583], ["O", 0.0454, 0.4908, 0.6115], ["Si", 0.6317, 0.524, 0.3135], ["Nb", 0.5006, 0.7362, 0.4332], ["O", 0.1273, 0.3226, 0.1985], ["Si", 0.2293, 0.6593, 0.3493], ["Si", 0.7384, 0.6977, 0.9488], ["Nb", 0.8802, 0.0778, 0.5046], ["O", 0.4781, 0.7186, 0.5759], ["N", 0.2005, 0.7133, 0.2241], ["O", 0.0135, 0.8656, 0.3603], ["Si", 0.3236, 0.2018, 0.8687], ["O", 0.8525, 0.5404, 0.7189], ["N", 0.8599, 0.03, 0.3405], ["N", 0.3498, 0.2972, 0.2402], ["Si", 0.6697, 0.0621, 0.0598], ["Nb", 0.0284, 0.9849, 0.6832], ["O", 0.3824, 0.1114, 0.9488], ["O", 0.5754, 0.2817, 0.1803], ["Nb", 0.3311, 0.4427, 0.7595], ["O", 0.7986, 0.8176, 0.3617], ["O", 0.5704, 0.0591, 0.8154], ["O", 0.2908, 0.9295, 0.3267], ["Si", 0.6474, 0.2967, 0.4307], ["Nb", 0.1442, 0.612, 0.6128], ["O", 0.5128, 0.8992, 0.4141], ["Nb", 0.3572, 0.46, 0.2397], ["Nb", 0.2856, 0.8351, 0.1909], ["Nb", 0.9016, 0.9113, 0.0034], ["O", 0.642, 0.4781, 0.7035], ["O", 0.2447, 0.5265, 0.3417], ["N", 0.3581, 0.3316, 0.8918], ["O", 0.8844, 0.2054, 0.1921], ["Nb", 0.1846, 0.0448, 0.9945], ["O", 0.4376, 0.812, 0.1378], ["N", 0.35, 0.0845, 0.5113], ["Si", 0.876, 0.2113, 0.7246], ["N", 0.1808, 0.1782, 0.8866], ["N", 0.903, 0.8857, 0.1541], ["O", 0.3607, 0.7054, 0.3689], ["O", 0.0069, 0.3071, 0.997], ["Nb", 0.427, 0.9807, 0.8503], ["O", 0.6962, 0.6627, 0.8219], ["O", 0.861, 0.411, 0.5389], ["O", 0.5686, 0.9722, 0.0635], ["O", 0.1698, 0.39, 0.7985], ["Si", 0.3279, 0.0585, 0.653], ["O", 0.4688, 0.8559, 0.92], ["O", 0.2194, 0.1398, 0.1229], ["Si", 0.5404, 0.8398, 0.0396], ["O", 0.547, 0.3961, 0.9958], ["O", 0.1894, 0.0573, 0.6574], ["O", 0.3571, 0.4821, 0.0793], ["O", 0.9998, 0.92, 0.8134], ["O", 0.8771, 0.9729, 0.6194], ["N", 0.6399, 0.7528, 0.0319]]}, "run_times": ["r²SCAN and HSE06 on the channel's crystal in our DFT code (4 atoms): 11 s on 16 vCPUs (Intel Xeon).", "melt, quench and vibrations of the glass with PET-MAD, 6 runs (111 atoms): 1,052 to 2,644 s each on 4 vCPUs (AMD EPYC, Intel Xeon).", "r²SCAN relaxation of the glass in our DFT code, 6 runs (111 atoms): 188 to 698 s each on 16 vCPUs (AMD EPYC).", "levels of the glass in our DFT code, once with HSE06 and twice with dielectric-dependent PBE0, 6 runs (111 atoms): 223 to 380 s each on 16 vCPUs (AMD EPYC).", "melt and quench of the insulator on the channel with PET-MAD, 10 runs (296 atoms): 848 to 4,477 s each on 16 vCPUs (AMD EPYC, Intel Xeon).", "r²SCAN relaxation of the stack in our DFT code, 10 runs (386 atoms): 405 to 995 s each on 16 vCPUs (AMD EPYC, Intel Xeon)."]}